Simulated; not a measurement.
{"material": "amorphous SiO₂/largely crystalline HfO₂ with an oxide layer of 50% Ca and 50% La", "family": "dipole layers between amorphous silica and largely crystalline hafnia", "design": {"dopant": "Ca", "codopant": "La", "share": 50}, "added_cations_1e14_per_cm2": {"Ca": 3.63, "La": 3.63}, "method": "Learned potentials made this structure. NEP89 quenched the two films, and PET-MAD relaxed them, and then, with every mass set to 25 u, melted the middle of the stack at 5000 K, held it at 3200 K for 4.5 ps, cooled it to 1400 K in 9 ps and then to 100 K, and relaxed it. r²SCAN at 500 eV (PAW, Γ point, dipole correction) then relaxed it for up to 12 steps, towards 0.12 eV/Å. Atoms tagged 0 stayed where the potentials put them, and those tagged 2 moved as one body. The undoped stacks' and crystalline oxides' values were calculated beforehand in the DFT code, with the same PAW files. A threshold shift is the vacuum step of a blank, which is the same stack with a layer of HfO₂, less this stack's.", "check_against_measurements": "This method missed its check: for six elements, differences between mean shifts were 0.32 V off, where 0.25 was allowed and predicting no change gives 0.44. That supports a large change's direction, and not its size. The other quantities are unchecked. No measured shift was compared for Ca.", "limits": "There is no silicon channel, gate metal or fixed charge, and the layer was put at the interface by hand. The potentials have no explicit long-range electrostatics. PET-MAD's energies favour large dipoles more than r²SCAN's do, so it probably exaggerates differences between layers. The slab's free faces can set its gap. The melt's height is fixed by an assumed volume for each oxide, which the added thickness mostly repeats.", "note": "This is one small glass. Its step scatters from glass to glass by 0.6 to 1.2 V, depending on the layer, so only the mean of many is a prediction. A state's shares are as the DFT code divides it among the atoms, and another division would give other shares.", "zero_of_the_shifts": "The blank only adds HfO₂ to HfO₂, which should shift nothing, yet its vacuum step lies 0.26 ± 0.05 V from that of the stack with no layer, for an unknown cause. So the zero of these shifts is unsure by about that much, and those from the blank were mostly more negative than the measured ones.", "threshold_shift_of_all_cells_V": {"mean": -0.722, "standard_error": 0.076, "cells": 127, "mean_from_the_stack_with_no_layer": -0.454}, "r2SCAN": {"vacuum_step_hafnia_less_silica_eV": -1.782, "slab_gap_eV": 3.951, "highest_filled_state_shares": {"O": 0.95, "Si": 0.01, "Hf": 0.0, "Ca": 0.02, "La": 0.02}, "lowest_empty_state_shares": {"O": 0.4, "Si": 0.0, "Hf": 0.6, "Ca": 0.0, "La": 0.0}, "threshold_shift_V": 0.137, "largest_force_left_eV_per_angstrom": 0.343, "dopants": {"Ca": {"effective_coordination_number": 5.02, "oxygen_bond_angstrom": 2.338, "share_of_its_oxygens_on_Si": 0.68, "share_of_its_oxygens_on_Hf": 0.42}, "La": {"effective_coordination_number": 5.57, "oxygen_bond_angstrom": 2.446, "share_of_its_oxygens_on_Si": 0.67, "share_of_its_oxygens_on_Hf": 0.43}}, "Si_O_Si_bridges": 39, "oxygens_on_one_Si": 18, "O_O_bonds": 0}, "structure_from_the_learned_potentials": {"cell_angstrom": [10.5, 10.5, 29.0], "elements": "O Si Si O O Si Si O O Si O O Si O O O O O Si O O O O O O O O O Si O O Si O O O Si Si O O O Si O O O Si O O Si O O Si Si Si O Si O O O O Si O O Si Si Si O Si Si O O O O O O Hf O Hf Hf O O O O Hf Hf O Hf O O O O O O Hf Hf O O Hf Hf O O Hf O O Hf Hf O O O O Hf Hf O O Hf O O Hf O O O O O Hf O O Hf O Hf O Hf O O O O Hf O O O Hf O O O O Hf O Ca O O O La Ca Ca La Ca La O O O O La O O", "tags": "011101000001011010001111010101010000000011110111101000111001010111011001112211222121221112221211221122122221111211211122121212111222221211221121111111111111111111", "positions_angstrom": [[0.079, 10.281, 7.634], [6.007, 5.066, 12.654], [9.747, 2.676, 10.298], [0.678, 3.44, 9.744], [1.404, 2.57, 7.431], [7.057, 3.712, 8.944], [5.028, 10.358, 6.999], [2.867, 2.865, 5.32], [10.083, 4.404, 7.654], [9.795, 4.608, 6.043], [2.537, 8.238, 8.403], [6.05, 6.124, 11.429], [1.362, 2.436, 5.809], [8.43, 10.125, 13.92], [5.946, 9.727, 15.404], [9.0, 10.304, 5.475], [7.373, 4.299, 12.913], [5.268, 10.115, 8.578], [1.043, 3.939, 8.23], [8.203, 4.44, 5.692], [8.006, 9.602, 9.404], [9.952, 2.665, 11.882], [9.573, 3.576, 16.163], [1.354, 7.042, 10.428], [4.459, 1.349, 6.695], [2.621, 2.18, 13.664], [0.972, 0.906, 5.419], [5.891, 9.765, 11.029], [0.024, 10.211, 5.997], [1.503, 5.033, 12.224], [4.045, 9.175, 6.466], [5.342, 2.654, 11.293], [6.815, 3.069, 7.475], [0.403, 8.743, 5.476], [2.076, 5.134, 7.836], [9.358, 0.05, 8.687], [3.682, 5.298, 8.057], [0.218, 3.483, 5.282], [10.279, 6.094, 5.593], [7.656, 1.917, 5.356], [5.777, 6.228, 9.83], [6.324, 1.632, 12.132], [0.207, 7.476, 12.832], [4.163, 1.518, 11.129], [0.621, 7.326, 6.216], [4.278, 5.56, 9.56], [4.836, 3.921, 12.18], [6.388, 9.34, 9.53], [6.042, 7.753, 9.395], [2.228, 7.192, 6.005], [1.728, 0.96, 14.225], [4.264, 2.882, 6.166], [7.805, 0.562, 6.22], [8.265, 0.832, 7.766], [0.608, 3.019, 16.065], [5.906, 3.068, 9.875], [6.826, 5.313, 8.974], [6.435, 10.212, 6.216], [4.238, 3.925, 7.424], [5.186, 0.394, 11.928], [4.31, 6.599, 7.304], [0.072, 9.186, 9.75], [3.308, 7.849, 7.014], [1.42, 6.669, 12.081], [1.026, 8.014, 9.128], [9.798, 1.13, 9.832], [7.058, 3.302, 5.904], [7.346, 10.461, 15.105], [4.504, 10.37, 13.23], [5.545, 3.432, 5.287], [0.199, 7.421, 7.8], [8.467, 3.398, 9.662], [1.965, 5.501, 17.851], [4.857, 7.272, 20.007], [4.233, 3.824, 22.192], [0.351, 3.827, 23.666], [5.457, 9.185, 19.427], [3.106, 7.302, 17.623], [5.648, 5.579, 21.709], [3.118, 5.574, 21.904], [2.792, 0.323, 23.715], [1.838, 7.552, 19.348], [6.896, 2.073, 23.292], [0.667, 5.589, 19.566], [8.37, 5.574, 21.904], [6.897, 9.072, 23.293], [0.464, 1.634, 15.159], [9.725, 3.956, 19.999], [9.223, 2.056, 18.288], [8.042, 7.322, 23.716], [5.602, 3.827, 23.664], [5.645, 2.077, 21.707], [3.086, 3.809, 18.212], [1.648, 9.071, 23.294], [4.169, 8.965, 17.989], [1.343, 2.695, 17.5], [1.647, 5.573, 23.295], [4.234, 7.324, 22.194], [10.046, 9.211, 18.06], [9.853, 5.573, 18.007], [1.647, 2.073, 23.292], [0.351, 0.327, 23.666], [2.588, 0.06, 15.29], [9.484, 3.824, 22.192], [9.483, 7.325, 22.193], [0.35, 7.328, 23.668], [0.396, 2.078, 21.709], [7.389, 5.987, 18.637], [9.626, 0.282, 20.111], [8.77, 7.413, 18.186], [5.773, 5.425, 19.627], [3.12, 9.073, 21.904], [4.131, 3.788, 15.836], [8.431, 4.014, 18.011], [8.042, 0.322, 23.715], [1.761, 3.761, 19.758], [8.458, 0.151, 18.402], [6.566, 0.627, 18.719], [2.792, 7.321, 23.717], [3.119, 2.076, 21.903], [4.561, 5.367, 18.002], [8.369, 9.074, 21.904], [0.767, 9.236, 19.676], [2.793, 3.823, 23.718], [7.405, 8.783, 18.812], [9.483, 0.325, 22.191], [1.374, 4.164, 15.252], [5.443, 2.04, 19.562], [9.163, 7.485, 16.228], [4.232, 0.324, 22.192], [5.6, 0.328, 23.665], [0.398, 5.578, 21.71], [8.369, 2.075, 21.902], [5.6, 7.327, 23.668], [5.431, 5.207, 16.036], [0.397, 9.077, 21.708], [1.593, 0.488, 19.419], [2.813, 7.093, 12.884], [6.898, 5.573, 23.294], [5.648, 9.077, 21.71], [4.259, 2.164, 17.954], [6.842, 3.543, 19.276], [8.043, 3.823, 23.717], [0.434, 2.134, 19.518], [8.386, 10.412, 16.407], [9.926, 9.401, 11.91], [4.383, 6.949, 16.049], [5.37, 5.661, 14.005], [4.366, 3.842, 20.04], [4.59, 1.35, 15.654], [3.048, 4.687, 13.885], [0.349, 5.979, 15.966], [10.346, 9.282, 15.451], [1.814, 2.92, 11.696], [8.567, 2.705, 13.904], [0.909, 10.467, 13.27], [6.897, 1.56, 14.997], [9.813, 7.302, 20.014], [1.805, 7.827, 16.207], [3.779, 8.481, 14.403], [4.48, 0.308, 20.156], [7.116, 4.334, 16.514]]}, "structure_after_r2SCAN": {"cell_angstrom": [10.5, 10.5, 29.0], "elements": "O Si Si O O Si Si O O Si O O Si O O O O O Si O O O O O O O O O Si O O Si O O O Si Si O O O Si O O O Si O O Si O O Si Si Si O Si O O O O Si O O Si Si Si O Si Si O O O O O O Hf O Hf Hf O O O O Hf Hf O Hf O O O O O O Hf Hf O O Hf Hf O O Hf O O Hf Hf O O O O Hf Hf O O Hf O O Hf O O O O O Hf O O Hf O Hf O Hf O O O O Hf O O O Hf O O O O Hf O Ca O O O La Ca Ca La Ca La O O O O La O O", "tags": "011101000001011010001111010101010000000011110111101000111001010111011001112211222121221112221211221122122221111211211122121212111222221211221121111111111111111111", "positions_angstrom": [[0.079, 10.281, 7.634], [6.172, 5.181, 12.56], [9.716, 2.703, 10.28], [0.671, 3.451, 9.752], [1.404, 2.57, 7.431], [7.074, 3.782, 8.896], [5.028, 10.358, 6.999], [2.867, 2.865, 5.32], [10.083, 4.404, 7.654], [9.795, 4.608, 6.043], [2.537, 8.238, 8.403], [6.209, 6.177, 11.292], [1.362, 2.436, 5.809], [8.44, 9.891, 13.574], [6.124, 9.215, 15.074], [9.0, 10.304, 5.475], [7.498, 4.354, 12.808], [5.268, 10.115, 8.578], [1.043, 3.939, 8.23], [8.203, 4.44, 5.692], [8.03, 9.598, 9.393], [9.864, 2.718, 11.87], [9.773, 3.562, 15.851], [1.287, 7.042, 10.433], [4.459, 1.349, 6.695], [2.736, 2.079, 13.579], [0.972, 0.906, 5.419], [5.948, 9.815, 10.999], [0.024, 10.211, 5.997], [1.409, 5.118, 12.384], [4.045, 9.175, 6.466], [5.38, 2.781, 11.263], [6.815, 3.069, 7.475], [0.403, 8.743, 5.476], [2.076, 5.134, 7.836], [9.358, 0.05, 8.687], [3.682, 5.298, 8.057], [0.218, 3.483, 5.282], [10.279, 6.094, 5.593], [7.656, 1.917, 5.356], [5.817, 6.263, 9.724], [6.414, 1.747, 12.039], [0.311, 7.601, 12.928], [4.242, 1.61, 11.083], [0.621, 7.326, 6.216], [4.307, 5.58, 9.546], [4.939, 4.056, 12.17], [6.408, 9.36, 9.5], [6.042, 7.794, 9.311], [2.228, 7.192, 6.005], [1.768, 0.84, 13.966], [4.264, 2.882, 6.166], [7.805, 0.562, 6.22], [8.265, 0.832, 7.766], [0.754, 2.878, 15.862], [5.902, 3.216, 9.84], [6.85, 5.381, 8.818], [6.435, 10.212, 6.216], [4.238, 3.925, 7.424], [5.28, 0.5, 11.846], [4.31, 6.599, 7.304], [0.068, 9.202, 9.696], [3.308, 7.849, 7.014], [1.439, 6.74, 12.092], [1.022, 8.02, 9.118], [9.762, 1.152, 9.83], [7.058, 3.302, 5.904], [7.385, 10.154, 14.784], [4.641, 10.474, 13.171], [5.545, 3.432, 5.287], [0.199, 7.421, 7.8], [8.466, 3.453, 9.627], [1.917, 5.373, 17.717], [4.759, 7.133, 19.621], [4.129, 3.699, 21.868], [0.248, 3.701, 23.342], [5.378, 9.056, 19.052], [2.971, 7.162, 17.354], [5.545, 5.454, 21.385], [3.015, 5.448, 21.58], [2.689, 0.197, 23.391], [1.732, 7.435, 19.129], [6.793, 1.948, 22.968], [0.552, 5.485, 19.293], [8.266, 5.449, 21.58], [6.794, 8.947, 22.969], [0.554, 1.533, 14.941], [9.602, 3.818, 19.68], [9.143, 1.918, 17.922], [7.938, 7.197, 23.392], [5.498, 3.702, 23.34], [5.542, 1.951, 21.383], [2.95, 3.67, 18.066], [1.544, 8.946, 22.97], [4.167, 8.796, 17.56], [1.284, 2.476, 17.36], [1.544, 5.447, 22.971], [4.131, 7.199, 21.87], [9.944, 9.035, 17.751], [9.77, 5.457, 17.707], [1.544, 1.948, 22.968], [0.248, 0.201, 23.342], [2.547, -0.197, 14.951], [9.381, 3.698, 21.868], [9.38, 7.2, 21.869], [0.247, 7.203, 23.344], [0.293, 1.952, 21.385], [7.158, 5.882, 18.003], [9.501, 0.167, 19.776], [8.674, 7.273, 17.795], [5.704, 5.288, 19.266], [3.016, 8.948, 21.58], [4.643, 3.662, 15.153], [8.419, 3.849, 17.693], [7.939, 0.197, 23.391], [1.633, 3.62, 19.58], [8.378, -0.003, 18.02], [6.482, 0.52, 18.308], [2.689, 7.195, 23.393], [3.015, 1.95, 21.579], [4.55, 5.042, 17.66], [8.266, 8.949, 21.58], [0.633, 9.098, 19.363], [2.69, 3.698, 23.394], [7.32, 8.664, 18.468], [9.38, 0.199, 21.867], [1.77, 4.007, 15.343], [5.384, 1.911, 19.203], [9.107, 7.301, 15.876], [4.129, 0.199, 21.868], [5.497, 0.203, 23.341], [0.295, 5.453, 21.386], [8.266, 1.95, 21.578], [5.497, 7.202, 23.344], [5.632, 5.114, 15.828], [0.294, 8.952, 21.384], [1.497, 0.332, 19.174], [2.926, 7.105, 12.703], [6.794, 5.447, 22.97], [5.544, 8.952, 21.386], [4.195, 2.124, 17.61], [6.786, 3.449, 18.956], [7.94, 3.697, 23.393], [0.323, 1.966, 19.234], [8.449, 10.226, 16.054], [9.816, 9.447, 11.762], [4.013, 6.529, 15.718], [5.659, 5.944, 13.877], [4.284, 3.713, 19.753], [4.552, 1.356, 15.282], [3.223, 4.906, 13.807], [0.262, 5.763, 15.592], [10.45, 9.058, 15.069], [1.644, 2.98, 11.819], [8.442, 2.652, 13.893], [0.902, 10.601, 12.86], [6.826, 1.213, 14.746], [9.662, 7.153, 19.7], [1.599, 7.678, 16.074], [4.095, 8.383, 14.21], [4.421, 0.187, 19.811], [7.275, 3.967, 16.066]]}, "run_times": ["melt and quench of 2 cells with the learned potential PET-MAD, 64 runs (162 atoms): 2,109 to 5,651 s each on 4 vCPUs (AMD EPYC, Intel Xeon).", "r²SCAN relaxation, 128 runs (162 atoms): 99 to 1,797 s each on 16 vCPUs (AMD EPYC, Intel Xeon).", "HSE06 single point, 4 runs (162 atoms): 420 to 709 s each on 16 vCPUs (AMD EPYC)."]}